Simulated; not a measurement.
{"formula": "FeTi5(PO4)6", "space_group": "P1", "property": "magnetic ground state among collinear orders", "method": {"name": "r²SCAN+U (U = 2.5 eV on Fe and 1.4 eV on Ti)", "program": "dft", "known_error": "On oxides and halides with a U in our tests, it told rightly whether a magnet has a net moment or is an antiferromagnet in 158 of 184, missed measured ordered moments by 0.3 μB on average, and gave an order to 10 of 11 that really have none. Its competing phases and elements may have used any of our builds. Put on one zero, their energies agreed within 0.13 meV per atom in nine of ten, but about one magnetic run in fifty ended in another state."}, "notes": ["The moments are spins alone, and a site's is that within a sphere whose radius is about 0.4 of its atom's shortest bond.", "A label such as Ti1 counts that element's sites, in the structure's order.", "In our tests on oxides, the gap in r²SCAN with a U missed measured ones by 0.5 eV on average, and was about as often too wide as too narrow.", "With a U, an order of the d orbitals can distort a crystal far more than it really does."], "caution": "Some of these results are doubtful; see the notes after them.", "values": {"magnetic_order": "antiferromagnetic", "kind_of_order_is_decided_in_this_method": true, "net_moment_μB_per_formula_unit": 0.0, "site_moments_μB": {"Fe": [3.45, -3.45], "Ti1": [0.72, -0.72], "Ti2": [0.68, -0.68], "Ti3": [0.03, -0.03], "Ti4": [1.26, -1.26], "Ti5": [0.13, -0.13]}, "list_of_orders": [{"order": "the ground state's order (spins opposed in none of the Fe–Ti1 pairs at 2.91 Å, all of the Ti1–Ti2 pairs at 2.98 Å, none of the Fe–Ti4 pairs at 5.01 Å and none of the Fe–Ti2 pairs at 5.09 Å)", "energy_meV_per_magnetic_atom": -5.1}, {"order": "spins opposed in none of the Fe–Ti1 pairs at 2.91 Å, all of the Ti1–Ti2 pairs at 2.98 Å, all of the Fe–Ti4 pairs at 5.01 Å and none of the Fe–Ti2 pairs at 5.09 Å", "energy_meV_per_magnetic_atom": -4.6}, {"order": "spins opposed in none of the Fe–Ti1 pairs at 2.91 Å, all of the Ti1–Ti2 pairs at 2.98 Å, half of the Fe–Ti4 pairs at 5.01 Å and none of the Fe–Ti2 pairs at 5.09 Å", "energy_meV_per_magnetic_atom": -4.6}, {"order": "spins opposed in all of the Fe–Ti1 pairs at 2.91 Å, all of the Ti1–Ti2 pairs at 2.98 Å, none of the Fe–Ti4 pairs at 5.01 Å and all of the Fe–Ti2 pairs at 5.09 Å", "energy_meV_per_magnetic_atom": -3.0}, {"order": "parallel spins", "energy_meV_per_magnetic_atom": 0}]}, "structure": {"cell": {"a": 8.395, "b": 8.453, "c": 8.456, "alpha": 61.64, "beta": 61.94, "gamma": 62.02}, "sites": [["Fe", "1a", 0, 0, 0], ["Ti", "1a", 0.142, 0.1471, 0.1423], ["Ti", "1a", 0.2863, 0.2923, 0.286], ["Ti", "1a", 0.4997, 0.5022, 0.4996], ["Ti", "1a", 0.6452, 0.6496, 0.644], ["Ti", "1a", 0.79, 0.7949, 0.7888], ["P", "1a", 0.0995, 0.6917, 0.3959], ["P", "1a", 0.1944, 0.6043, 0.8933], ["P", "1a", 0.3955, 0.1023, 0.6894], ["P", "1a", 0.5987, 0.8987, 0.191], ["P", "1a", 0.69, 0.4014, 0.1001], ["P", "1a", 0.895, 0.1972, 0.5988], ["O", "1a", 0.032, 0.6619, 0.8203], ["O", "1a", 0.049, 0.2025, 0.4003], ["O", "1a", 0.1039, 0.8852, 0.2426], ["O", "1a", 0.1298, 0.5394, 0.3291], ["O", "1a", 0.1744, 0.7504, 0.9582], ["O", "1a", 0.1951, 0.407, 0.049], ["O", "1a", 0.2444, 0.0998, 0.8847], ["O", "1a", 0.2554, 0.6276, 0.4796], ["O", "1a", 0.3287, 0.1349, 0.5354], ["O", "1a", 0.3921, 0.5738, 0.7357], ["O", "1a", 0.3993, 0.0534, 0.193], ["O", "1a", 0.4767, 0.2592, 0.6283], ["O", "1a", 0.539, 0.3309, 0.1306], ["O", "1a", 0.5529, 0.9057, 0.7124], ["O", "1a", 0.5681, 0.7408, 0.3872], ["O", "1a", 0.6258, 0.4817, 0.2567], ["O", "1a", 0.6557, 0.8284, 0.0285], ["O", "1a", 0.7149, 0.5572, 0.9032], ["O", "1a", 0.7375, 0.3943, 0.5686], ["O", "1a", 0.7456, 0.9657, 0.1699], ["O", "1a", 0.8225, 0.0357, 0.6529], ["O", "1a", 0.887, 0.2509, 0.1031], ["O", "1a", 0.9014, 0.7162, 0.5519], ["O", "1a", 0.9604, 0.173, 0.7473]], "relaxed_in": "r²SCAN+U (U = 2.5 eV on Fe and 1.4 eV on Ti)", "starting_structure": "a calculated one from the Alexandria database"}, "ground_state": {"method": "r²SCAN+U", "program": "dft", "energy_above_hull_meV_per_atom": 54}, "notes_on_the_results": {"notes": ["By their coarse meshes of k-points, the list's energies can be several meV off.", "The crystal's structure is within 0.1 Å of space group R3.", "The crystal's relaxation began in space group R3 with 36 atoms in the primitive cell, and didn't keep that symmetry.", "Spins are opposed in all of the Ti1–Ti2 pairs at 2.94 Å. The spins form (111) layers 3.4 Å apart, two up and two down.", "This is the lowest state found from 33 collinear starts. The list's distances and energies, per magnetic atom, are from rougher runs with fewer k-points, on the structure relaxed from parallel spins. With the two compared states relaxed and with the full k-points, this state lies 7.3 meV per magnetic atom below parallel spins. The list leaves out further states, from −4.5 up. The atoms that count as magnetic here are all of the Fe and 3/5 of the Ti.", "The electrons with a U may settle in several states, and this is the lowest that a search found in this cell. The orbitals with a U have less symmetry than the starting structure, and the atoms were free to follow. A run that starts from free atoms' orbitals, with high parallel spins, ends instead in a metal. That lies 24 meV per atom above the lowest state that a search of the orbitals finds, with both on a starting guess that a learned potential had relaxed and DFT hadn't."]}}